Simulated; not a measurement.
{"formula": "K3In3RuO8", "space_group": "R-3m", "property": "effective masses", "method": {"name": "r²SCAN without spin–orbit coupling or phonons, as the bare bands' conductivity masses, averaged over each edge's carriers at 300 K", "program": "The DFT code and BoltzTraP2 26.3.1"}, "notes": ["A carrier's mass is the harmonic mean over directions.", "The distance to the next band is the least at one k-point, among the states within 0.1 eV of the edge.", "A density-of-states mass is that of one band with both spins which would hold as many carriers.", "Spin–orbit coupling on its heavy atoms can change the masses markedly.", "The moments are held in their order, which a real crystal may have lost at 300 K. Another order, even of nearly the same energy, can halve or double a heavy mass.", "Values are capped at 50 mₑ. A heavier mass is only rough, and the interpolation's noise can make it far too light.", "Coordinates of k are in the reciprocal axes of the conventional cell.", "The remaining notes are on the crystal's structure and ground state.", "r²SCAN can choose the wrong magnetic order, or give one to a crystal that really has none."], "caution": "Some of these results are doubtful; see the notes after them.", "structure": {"cell": {"a": 6.496, "c": 18.449}, "sites": [["K", "9d", 0.5, 0, 0.5], ["In", "9e", 0.5, 0, 0], ["Ru", "3a", 0, 0, 0], ["O", "6c", 0, 0, 0.2725], ["O", "18h", 0.1549, 0.8451, 0.0574]], "relaxed_in": "r²SCAN", "starting_structure": "a calculated one from the Alexandria database"}, "values": {"electron_mass_mₑ": 8.6, "electron_masses_by_direction_mₑ": {"in the ab plane": 5.9, "along c": "over 50"}, "electron_density_of_states_mass_mₑ": 10, "effective_density_of_conduction_states_at_300_K_per_cm3": 7.9e+20, "conduction_bottom_at": "zone-boundary point k = (0.5, 0, 0.5)", "distance_to_the_next_conduction_band_of_its_spin_eV": 0.0, "distance_to_the_conduction_bottom_of_the_other_spin_eV": 1.11, "hole_mass_mₑ": 9.7, "hole_masses_by_direction_mₑ": {"in the ab plane": 6.5, "along c": "over 50"}, "hole_density_of_states_mass_mₑ": 11, "effective_density_of_valence_states_at_300_K_per_cm3": 8.6e+20, "valence_top_at": "near k = (0.33, 0.34, 0.55)", "distance_to_the_next_valence_band_of_its_spin_eV": 1.87, "distance_to_the_valence_top_of_the_other_spin_eV": 0.65}, "ground_state": {"method": "r²SCAN", "program": "dft", "energy_above_hull_meV_per_atom": 21, "magnetic_order": "ferromagnetic", "kind_of_order_is_decided_in_this_method": false}, "notes_on_the_results": {"notes": ["Electrons, whose edge lies at the zone-boundary point k = (0.5, 0, 0.5): 5.93 mₑ in the ab plane and 100 along c, with a harmonic mean of 8.65. Their density-of-states mass, that of one band with both spins which would hold as many carriers as all their valleys do, is 9.99 mₑ. At the edge's own wavevector, the next band of its spin lies 0.30 eV higher. Among the states within 0.1 eV of the edge, that vertical distance falls to zero. The other spin's edge lies about 1.11 eV higher.", "Holes, whose edge lies at a point near k = (0.33, 0.34, 0.55): 6.51 mₑ in the ab plane and 310 along c, with a harmonic mean of 9.66. Their density-of-states mass, that of one band with both spins which would hold as many carriers as all their valleys do, is 10.6 mₑ. At the edge's own wavevector, the next band of its spin lies 2.20 eV lower. Among the states within 0.1 eV of the edge, that vertical distance falls to about 1.87 eV. The other spin's edge lies about 0.65 eV lower.", "HSE06 puts the conduction bottom at zone-boundary point k = (0, 0.5, 1), so the electrons' masses may differ from these.", "HSE06 puts the valence top at zone-boundary point k = (0, 0.5, 1), so the holes' masses may differ from these.", "The gap of these bands, 0.46 eV, is well under HSE06's, 1.88, but HSE06 can overstate the gaps of such compounds, so either may be the nearer.", "The real crystal may be a metal, without these band edges.", "The remaining notes are on the crystal's structure and ground state.", "The magnetic order is undecided, since the lowest states are too close to rank with confidence.", "The gap depends on the order: in r²SCAN and on the same k-points, another state, with opposed spins and no net moment, has a gap that is 0.07 eV wider.", "Without a U, the gap in r²SCAN of a compound with moments on an open d shell can be several times too narrow.", "The ground state leaves out spin–orbit coupling, which is strong on Ru, and can change or remove the moments, and with them the order and any gap."], "on_the_method": {"known_error": "We have no test on magnets or on bands as narrow as its electrons' and holes', whose masses depend strongly on the functional, and whose real carriers often hop as small polarons."}}, "run_times": {"this_property": ["r²SCAN single point with band energies, 6 runs (15 atoms, 200 k-points, spin-polarised): from 9 s (bands at 1 k-point) to 46 s (bands at 320 k-points) on 16 vCPUs (Intel Xeon), summing to 2.5 min.", "BoltzTraP2, band interpolation and Boltzmann transport (15 atoms, 3 bands, 231 irreducible k-points): 3 s on 4 vCPUs (AMD EPYC).", "Together these used 40 vCPU-minutes."]}}